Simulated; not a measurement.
{"formula": "Y2RuAg", "space_group": "P4/mmm", "property": "orbital make-up of the electronic states", "method": {"name": "r²SCAN, with Löwdin's projections of the states", "program": "our DFT code", "known_error": "In our tests on 61 crystals, our DFT code and VASP agreed within 0.05 eV on a centre and 1 point on a share nine times in ten, but another choice of orbitals often changes a share by 10 to 60% of itself, and typically moves a centre by 0.1 eV, or by 0.3 for an early metal's d and 0.7 for a metal's p."}, "notes": ["Our DFT code projects the states on free atoms' orbitals, made orthogonal by Löwdin's method, and our own script averages over energy, so counts and shares are approximate.", "A shell's centre is the mean energy of the middle 80% of its filled states, over all its element's atoms, and its marks are the means around their 10% and 90% points. Its count includes its share of the bonds, so a formally empty shell has one too.", "Energies are from the Fermi level, and states are counted down to −12 eV, or −17 for Y 4d. A shell may have gaps between its marks, so its centre is a mean and needn't be a level. Weight in a distant band can pull a mark far out, and the centre too.", "Densities of states are of both spins, and are converged to about 5%, except beside narrow peaks and in dips. Those at the Fermi level are averaged over about 0.1 eV, so beside a steep edge they take in its tail.", "The rest of the states lies in shells that aren't named, such as most elements' outer s, or in no orbital, as between the atoms. Most metals' empty p shells aren't projected on, so their neighbours' counts and shares take in part of that weight.", "The d shell of Y is wide enough to take in part of the neighbours' states, so its weight in the filled states and at the Fermi level can be too high."], "caution": "The crystal's structure or ground state is in some doubt; see the notes after the results.", "values": {"filled_shells": {"Y 4d": {"electrons_per_atom": 2.1, "centre_eV": -2.06, "lower_mark_eV": -4.3, "upper_mark_eV": -0.5}, "Ru 4d": {"electrons_per_atom": 7.5, "centre_eV": -1.95, "lower_mark_eV": -2.9, "upper_mark_eV": -1.2}, "Ag 4d": {"electrons_per_atom": 9.8, "centre_eV": -5.3, "lower_mark_eV": -5.6, "upper_mark_eV": -4.8}}, "states_at_the_fermi_level_per_eV_per_atom": 0.53, "mean_states_per_eV_per_atom_in_ranges_from_the_fermi_level": {"−1.5 to 0 eV": 0.64, "−0.3 to 0 eV": 0.48, "0 to 0.3 eV": 0.66, "0 to 1.5 eV": 0.7}, "shares_at_the_fermi_level_percent": {"Y 4d": 50, "Ru 4d": 17, "Ag 4d": 2, "the rest": 31}, "states_at_the_fermi_level_per_eV_per_atom_of_its_element": {"Y 4d": 0.53, "Ru 4d": 0.36, "Ag 4d": 0.045}}, "structure": {"cell": {"a": 3.438, "c": 7.36}, "sites": [["Y", "2g", 0, 0, 0.2248], ["Ru", "1c", 0.5, 0.5, 0], ["Ag", "1d", 0.5, 0.5, 0.5]], "relaxed_in": "r²SCAN", "starting_structure": "a calculated one from the Open Quantum Materials Database"}, "ground_state": {"method": "r²SCAN", "program": "our DFT code", "energy_above_hull_meV_per_atom": 0, "magnetic_order": "none"}, "notes_on_the_results": {"notes": ["Within 1.5 eV of the Fermi level the density of states, per eV and atom and averaged over about 0.1 eV, is highest (1.73) at the lower end of that range. Within 1.5 eV of the Fermi level it is lowest (0.29) at −0.45 eV.", "The remaining notes are on the crystal's structure and ground state.", "Learned potentials relaxed some other structures of this formula and put them higher, and DFT didn't calculate them, so one may still be lower."]}, "run_times": {"this_property": ["Our DFT code, r²SCAN single point with density of states (4 atoms, 500 k-points, 3,249-point k-mesh for the density of states): 16 s on 4 vCPUs (AMD EPYC)."]}}